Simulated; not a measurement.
{"formula": "Tl2PaBr6", "space_group": "P2_1/c", "property": "lattice thermal conductivity", "of": {"temperature_K": 300}, "method": {"name": "the phonons' Boltzmann equation with three-phonon, four-phonon and isotope scattering but none by spins, and wave-like tunnelling between branches, on forces from r²SCAN+rVV10", "program": "The DFT code, phono3py 4.13 and FourPhonon 1.3, with our own scripts for the force constants", "known_error": "In our tests near 300 K, some in PBEsol, crystals that were too anharmonic for this method or had imaginary modes came out at 0.3 to 4 times the measured value."}, "notes": ["The crystal is taken as perfectly ordered, and any mixing of its elements on one kind of site, as in a solid solution, would usually lower the conductivity, and greatly if their masses differ widely.", "The forces are those of the ferromagnetic state that was calculated, at 0 K. Heat that the spins carry is left out, and so is their scattering of phonons. That scattering would lower the lattice's part, above all where the spins are disordered. In our test at 300 K, MnF₂, MnO and MnTe, and NiO and Fe₂O₃ with a U, came out at 0.7 to 1.4 times their measured conductivities, but Cr₂O₃ at 3.4 times.", "An element's sites are numbered in the order in which the structure lists them.", "Pa is taken as one isotope, and the defects that radioactive decay leaves in a real crystal, which lower its conductivity, are left out.", "Wavevectors q are in the reciprocal axes of the conventional cell.", "The vibrations are calculated without spin–orbit coupling, which can shift them with such heavy atoms.", "The remaining notes are on the crystal's structure and ground state.", "Few compounds of Pa have been made, so a missing competing phase is likelier than usual.", "A partly filled 5f shell has several states in r²SCAN, and a calculation can end in one that is up to 0.1 eV per atom above the lowest, with another gap and another ranking of the magnetic orders.", "r²SCAN puts the filled 5f levels of protactinium too high and the empty ones too low, so the real gap may be much wider than r²SCAN's, as it was by 1.5 to 2 eV in our tests of three dioxides.", "With spin–orbit coupling a gap in r²SCAN+rVV10 is usually too narrow, so it needn't be nearer the real one than the gap without.", "r²SCAN+rVV10 can choose the wrong magnetic order, or give one to a crystal that really has none."], "caution": "Some of these results are doubtful; see the notes after them.", "structure": {"cell": {"a": 7.413, "b": 7.971, "c": 12.792, "beta": 124.17}, "sites": [["Tl", "4e", 0.278, 0.0826, 0.7524], ["Pa", "2a", 0, 0, 0], ["Br", "4e", 0.167, 0.0132, 0.2575], ["Br", "4e", 0.2313, 0.7018, 0.0424], ["Br", "4e", 0.3545, 0.1909, 0.0436]], "relaxed_in": "r²SCAN+rVV10", "starting_structure": "a calculated one from the Alexandria database"}, "values": {"conductivity_W_per_m_K": null}, "ground_state": {"method": "r²SCAN+rVV10", "program": "dft", "energy_above_hull_meV_per_atom": 0, "magnetic_order": "ferromagnetic", "kind_of_order_is_decided_in_this_method": false}, "notes_on_the_results": {"notes": ["The conductivity isn't settled, since at 300 K the calculated widths of its phonons are on average 11.6% of their frequencies, and we trust this perturbation theory only up to 8%. The fitted force constants give no imaginary phonon.", "The solution itself came to 0.22 W/(m K), as a mean over directions. That and the figures below may be far off, and count as no values. In our tests, crystals that were too anharmonic mostly came out at 0.4 to 0.9 times their measured conductivities, but CuI at 4 times. The force constants were fitted to the forces in 78 randomly displaced supercells, with Born charges found by perturbation theory with PBEsol+U, on the crystal as relaxed in that, with a U of 4 eV on Pa.", "By direction, the solution came to 0.21 W/(m K) along a, 0.20 along b and 0.24 along c, and its principal values are 0.20, 0.21 and 0.25. The lowest lies along b.", "The heat capacity is 1.17 MJ/(m³ K). In displacements as large as classical thermal motion's, the cubic forces are 24% of the harmonic ones. The strongest bonds set that figure, which says little of a loosely held atom. Over all the modes, most of which carry little heat, the phonons' widths are on average 11.6% of their frequencies. Four-phonon collisions make 22% of the scattering of those that carry the heat.", "Half of the heat is carried by phonons below 12 cm⁻¹, and nine tenths below 69, in a spectrum that reaches 203 and whose widest gap runs from 93 to 150. Half is carried by free paths of over 7.4 nm, in modes that hold 0.61% of the heat capacity. Half is carried by phonons that are faster than 0.90 km/s, and half by those that live longer than 7.2 ps. These medians follow whichever modes still carry the heat, so more scattering can raise them.", "By frequency, in steps of 20 cm⁻¹ from zero, the shares of the heat are 76, 11, 3, 2, 1, 0, 0, 1, 0 and 7%. By branch, counted from the lowest at each wavevector, the first 6 carry 27, 25, 23, 3, 2 and 1%, and the other 48 together 19%.", "These are the 8 modes with the largest shares of the heat on this mesh of 405 wavevectors, each with its number of equivalent wavevectors, its frequency, speed and lifetime, and their joint share: branch 3 at q = (0, 1/9, 0), ×2, 7 cm⁻¹, 1.6 km/s, 36 ps, 3.5%; branch 3 at q = (1/9, 0, −1/5), ×2, 12 cm⁻¹, 2.0 km/s, 15 ps, 3.1%; branch 3 at q = (0, 0, 1/5), ×2, 12 cm⁻¹, 1.9 km/s, 13 ps, 2.6%; branch 3 at q = (1/9, 1/9, −1/5), ×4, 14 cm⁻¹, 1.9 km/s, 8.8 ps, 2.6%; branch 2 at q = (0, 1/9, 0), ×2, 6 cm⁻¹, 1.2 km/s, 42 ps, 2.5%; branch 1 at q = (0, 1/9, 1/5), ×4, 5 cm⁻¹, 1.1 km/s, 22 ps, 2.3%; branch 3 at q = (0, 1/9, 1/5), ×4, 16 cm⁻¹, 1.8 km/s, 8.5 ps, 2.3%; branch 2 at q = (1/9, 1/9, −1/5), ×4, 7 cm⁻¹, 1.1 km/s, 20 ps, 2.0%. The modes nearest Γ also stand for the longer waves that the mesh misses, so their shares, and those of the lowest frequencies, depend on the mesh. The four-phonon rates are sampled at random, so the lifetime and share of a mode that is scattered mostly that way can be far off.", "It would be 17% higher without four-phonon scattering, the same with one isotope of each element, and the same by relaxation times, which treat every collision as resisting the flow. Tunnelling between modes gives 45% of it, or 0.10 W/(m K), which is left out of the shares of the heat above. Our own correction for the longest sound waves, which phono3py's mesh samples poorly, gives 9% of the conductivity. In grains of 100 nm, whose walls scatter every phonon, it is 0.20 W/(m K), or 91% as much. That includes 0.10 W/(m K) of tunnelling, which was calculated again with the walls' scattering added to the modes' widths. Of the heat in those grains, tunnelling aside, half is carried below 14 cm⁻¹ and nine tenths below 85, and the lowest three branches carry 72%. With tunnelling, the conductivity within such a grain is 0.20 W/(m K) along a, 0.18 along b and 0.22 along c. Tunnelling isn't calculated again for the mean values without four-phonon scattering and with one isotope of each element, but is held at 0.10 W/(m K).", "By the fitted force constants, the lowest optical mode at Γ is 22 cm⁻¹, with 51% of its kinetic energy on Tl, 30% on Br (12% on Br2 and 11% on Br3) and 19% on Pa; and the lowest mode of the waves that double the cell, at q = (1/2, 0, 0), is 12 cm⁻¹, with 45% of its kinetic energy on Tl, 36% on Br (20% on Br1) and 18% on Pa. Under 40 cm⁻¹ the fit can be off by tens of cm⁻¹, and can hide a weak instability. A mode can be low because its atoms are heavy, so these shares needn't show which atom is held most loosely.", "At 300 K its phonons are strongly damped. Heat then also shifts their frequencies, which is left out, and can change the value by a third or more.", "A separate calculation of its harmonic spectrum, by frozen waves, found no imaginary mode at its own wavevectors.", "The remaining notes are on the crystal's structure and ground state.", "The ground state's moments on protactinium are the spins alone, without the orbital moments that spin–orbit coupling brings. The real moments on protactinium, and their order, may be quite different, or they may vanish.", "The magnetic order is undecided, since the lowest states are too close to rank with confidence. The spins lie 7.4 Å or more apart and hardly couple, so they would be paramagnetic at all but the lowest temperatures.", "The gap depends on the order: in r²SCAN+rVV10 and on the same k-points, another state, with opposed spins and no net moment, has a gap that is 0.06 eV wider."]}, "run_times": {"this_property": ["Drawing of randomly displaced supercells: 1 s on 4 vCPUs (AMD EPYC).", "r²SCAN+rVV10 single point, 82 runs (spin-polarised): from 27 s (54 atoms, 4 k-points) to 3.8 min (90 atoms, 4 k-points) on 16 vCPUs, summing to 1.8 h.", "PBEsol+U single point, 4 runs (18 atoms, spin-polarised): from 19 s (12 k-points, light settings) to 60 s (18 k-points) on 4 vCPUs (Intel Xeon), summing to 2.5 min.", "PBEsol+U search for the lowest filling of the orbitals, 2 runs (18 atoms, 4 k-points, spin-polarised, light settings): 22 to 61 s each on 4 vCPUs (Intel Xeon).", "PBEsol+U relaxation, 2 runs (18 atoms, spin-polarised): 63 s (60 k-points, 2 steps) and 3.8 min (18 k-points, 15 steps) on 16 vCPUs.", "PBEsol+U single point with band energies, 2 runs (18 atoms, 60 k-points, spin-polarised): 27 s (bands at 10 k-points) and 63 s (bands at 51 k-points) on 16 vCPUs (Intel Xeon).", "PBEsol+U DFPT permittivity and Born charges with their ground state (18 atoms, 18 k-points, 144-point k-mesh for the field's response in a reduced basis, spin-polarised): 4.2 min on 16 vCPUs (Intel Xeon).", "phono3py and FourPhonon, phonon Boltzmann transport with three-phonon scattering and randomly sampled four-phonon processes, after a fit of force constants to given forces (18 atoms, 405 three-phonon q-points): 4.4 min on 16 vCPUs (AMD EPYC).", "Together these used 34 vCPU-hours."]}}